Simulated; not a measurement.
{"subject": "A step of wet etching: the Ge–H bond of GeH(SiH₃)₂–H, attacked in water by water, helped by H₃PO₄, with 3 further water molecules", "context": "The cluster is a free molecule that stands for one site of SiGe, with no lattice to hold it. The etchant is met in hot phosphoric acid. Clusters and etchants are crossed systematically, so this needn't be a workable etch, and one step's rate isn't a film's etch rate.", "cluster_smiles": "[SiH3][GeH:1]([SiH3])[H:2]", "etchant_smiles": "[OH2:3].OP(O)(O)=O", "numbered_atoms": "1 is the centre, 2 leaves it, and 3 or an atom like it attacks. Protons on N, O, S and halogens are free to move, so the names are of the starting forms.", "total_charge": 0, "method": {"search": "A learned potential (OrbMol-v2), with a correction for the solvent that we fitted to DFT, searched at random for the complexes, intermediates and saddles, with protons passing directly or by way of the other molecules. It kept only paths on which the named etchant breaks the named bond, though a water may bind the centre too, and which leave the cluster's other bonds whole. So an attack by another of the molecules, on another bond or on a capping group may be faster. Most of that search ran on a quicker network that we taught to copy the potential, which then refined the lowest. All structures are closed shells, so no path by way of radicals, or of the solid's own electrons and holes, was searched.", "structures_and_vibrations": "B3LYP-D4 in PySCF, in a C-PCM continuum of water with SMD's radii (but at least 2 Å for metals), then converged the lowest candidates, followed each saddle downhill to both its ends by relaxations in short steps, and gave the vibrations, by differences of its forces. Its basis is def2-SVP on H to F, and def2-TZVP on heavier atoms without the main groups' f functions, with diffuse functions on N, chalcogens and halogens. Every structure, vibration and energy here is from DFT or beyond. ", "energies": "Final energies are single points by PySCF, in the def2-TZVPD basis with density fitting, in SMD's continuum of water at 25 °C, with SMD18's radii for Br and I and at least 2 Å for each metal. Elements past Kr have def2's scalar-relativistic core potentials, and there is no other relativity, no spin–orbit coupling and no counterpoise correction. The second continuum is C-PCM, with 1.2 times the van der Waals radii (1.32 Å for H, and at least 2.4 Å for metals) and no surface tensions. The values in a vacuum are on the same structures. There most ions with two or more negative charges don't bind their last electrons, which only the basis holds in. CCSD(T) is a composite estimate of its basis limit in a vacuum, with ωB97M-V's solvation energy added: Hartree–Fock in quadruple zeta, MP2's correlation extrapolated from triple and quadruple zeta (both by PySCF), and Psi4's DLPNO-CCSD(T) less its local MP2 in triple zeta, with its normal cut-offs, but for a tight one on pairs and looser ones on triples. The bases are jun-cc-pV(n+d)Z for H, B to F and Al to Cl, cc-pwCVnZ for the d block, and aug-cc-pwCVnZ less its highest diffuse shell for the heavier p block, with core potentials from Cu on. The d block's outer cores and the heavier p block's d shells are correlated, and other cores are frozen. On 14 small reactions of ours, the local approximation was 0.014 eV (0.6% of their mean size) from canonical CCSD(T) on average, and at most 0.04 eV (3%), and bound every complex a little too weakly.", "charges_and_bond_orders": "Charges, Wiberg's bond orders (both in intrinsic atomic orbitals) and frontier levels are ωB97M-V's in SMD. Atoms are numbered by their lines in that point's own structure, and angles are in degrees.", "free_energies": "A free energy adds to each method's energy the zero-point and thermal terms of a rigid rotor and harmonic oscillator, with Grimme's free-rotor entropy for soft modes, at 1 mol/L. Each state is the lowest arrangement that was found for it, with no symmetry number or entropy of conformers, so values are for one bond. Changes of conformer and of hydrogen bonds, the moves of protons away from an intermediate's centre or within the reactants' and products' complexes, and a metal's uptake of water are all taken to be fast.", "barriers_and_rates": "The barrier is the largest rise in free energy along the path, from the separate reactants, their complex, or any intermediate that is reached before that rise's top. B3LYP-D4, with estimated thermal terms, judges which minima off the path are so reached. But where such a minimum seemed deep enough to raise the barrier, and its way in lay within about 30 kJ/mol of that top, ωB97M-V at 25 °C settles it for all methods. Every method's barrier is along the path that is lowest by ωB97M-V, which needn't be its own lowest. Rates are Eyring's, with no tunnelling or recrossing. The continuum is that of pure water at 25 °C at every temperature, which is a rough stand-in for a hot or concentrated bath, and its own entropy is counted in the energy. Bringing molecules together costs a gas's entropy here, so a barrier from the separate reactants probably grows too fast with temperature, by roughly 15 kJ/mol in 100 K, and these rates give no reliable activation energy."}, "known_errors": "These calculations missed their check against measurements, in every method. On 31 measured rates of molecules in water, ωB97M-V's barriers are 13 kJ/mol (17%) off on average, which is over a hundredfold in rate. It orders 49 of 53 clearly different pairs of molecules' rates rightly, but its differences are about as far off as the measured ones are large. Against 19 etch rates of Si, Ge and their compounds, each taken as one site's barrier, it's 27 kJ/mol (30%) off, and orders only 16 of 21 clear pairs rightly, so it doesn't predict selectivities. Its 22 activation energies are 30 kJ/mol (51%) too low on average. No molecule tested an oxidation, fluoride's attack on Si, or any bond of Si or Ge but Si–O, and nothing tested HfO₂, ZrO₂, a low-k film or any III–V compound but AlN. For bonds of Ge, ωB97M-V rightly makes SiGe slower than Si in TMAH, but with a barrier 40 kJ/mol (46%) too high. That of Ge in H₂O₂ is 57 (83%) too high, which wrongly makes it slower than Si there, though it really etches far faster. Water's own path also runs in such a bath, so a barrier above water's doesn't mean that this etchant slows the step. In our own tests, three new searches in place of the one, with an earlier and less thorough way of following them up, moved 102 barriers by 4 kJ/mol (6%) on average, 13 of them by over 10, and by at most 26. Converging and vibrating the structures again in a triple-zeta basis on every atom moved 21 smaller cases' barriers by 1.2 kJ/mol (1.4%) on average, and by at most 4. The forces leave out the grid's response. Adding it, on a finer grid, moved 34 structures' free energies by 0.3 kJ/mol on average (0.4% of a typical barrier), and by at most 3.", "separate_reactants": {"about": "The zero of every level is the cluster alone at 1 mol/L, and the etchant together with its waters at 1 mol/L, each in the continuum.", "cluster": {"centre": "Ge2", "centre's_charge": 0.05, "centre's_neighbours": [{"atoms": "Ge2–H7", "group": "H, which leaves", "length_ang": 1.545, "bond_order": 0.97, "charge": -0.07}, {"atoms": "Ge2–Si1", "group": "SiH₃", "length_ang": 2.391, "bond_order": 1.0, "charge": 0.44, "angle_from_the_leaving_atom": 109}, {"atoms": "Ge2–Si3", "group": "SiH₃", "length_ang": 2.391, "bond_order": 1.0, "charge": 0.44, "angle_from_the_leaving_atom": 109}, {"atoms": "Ge2–H8", "group": "H", "length_ang": 1.545, "bond_order": 0.97, "charge": -0.07, "angle_from_the_leaving_atom": 107}], "highest_filled_eV": -9.633, "lowest_empty_eV": 1.108}, "etchant_with_its_waters": {"molecules": "H₃PO₄ + 4 H₂O", "highest_filled_eV": -11.133}}, "mechanism": "direct: no adduct of the new group was found to lie on the path", "lowest_path_found": [{"point": "the reactants' complex", "molecules": "H₃PO₄ + GeSi₂H₈ + 4 H₂O", "free_energy_at_25_C_kJ_per_mol": {"ωB97M-V": 30.6, "PBE0-D3(BJ)": 31.3, "r²SCAN-D4": 32.7, "LC-ωPBE-D3(BJ)": 29.8, "ωB97M-V in C-PCM": 37.4}, "energy_without_thermal_terms_by_ωB97M-V_kJ_per_mol": -24.8, "centre": "Ge2", "centre's_charge": 0.05, "centre's_neighbours": [{"atoms": "Ge2–H4", "group": "H, which leaves", "length_ang": 1.548, "bond_order": 0.97, "charge": -0.07}, {"atoms": "Ge2–Si1", "group": "SiH₃", "length_ang": 2.394, "bond_order": 1.0, "charge": 0.44, "angle_from_the_leaving_atom": 109}, {"atoms": "Ge2–Si3", "group": "SiH₃", "length_ang": 2.393, "bond_order": 1.0, "charge": 0.44, "angle_from_the_leaving_atom": 108}, {"atoms": "Ge2–H17", "group": "H", "length_ang": 1.539, "bond_order": 0.97, "charge": -0.07, "angle_from_the_leaving_atom": 107}]}, {"point": "saddle 1", "what": "Between the two ends of its descents, Ge2–O5 forms, Ge2–H4 breaks and H23 moves from O6 to H4.", "unstable_mode_per_cm": "649i", "that_mode_mostly_changes": ["O6–H23", "H4–H23"], "free_energy_at_25_C_kJ_per_mol": {"ωB97M-V": 149.7, "PBE0-D3(BJ)": 146.4, "r²SCAN-D4": 139.3, "LC-ωPBE-D3(BJ)": 151.8, "ωB97M-V in C-PCM": 152.5}, "energy_without_thermal_terms_by_ωB97M-V_kJ_per_mol": 96.4, "centre": "Ge2", "centre's_charge": 0.29, "centre's_neighbours": [{"atoms": "Ge2–H4", "group": "H₂, which leaves", "length_ang": 1.844, "bond_order": 0.35, "charge": -0.14}, {"atoms": "Ge2–Si1", "group": "SiH₃", "length_ang": 2.395, "bond_order": 0.97, "charge": 0.46, "angle_from_the_leaving_atom": 96}, {"atoms": "Ge2–Si3", "group": "SiH₃", "length_ang": 2.388, "bond_order": 0.97, "charge": 0.49, "angle_from_the_leaving_atom": 95}, {"atoms": "Ge2–O5", "group": "OH₂", "length_ang": 2.305, "bond_order": 0.25, "charge": -0.73, "hydrogen_bonds_accepted": 0, "angle_from_the_leaving_atom": 173}, {"atoms": "Ge2–H17", "group": "H", "length_ang": 1.541, "bond_order": 0.95, "charge": -0.06, "angle_from_the_leaving_atom": 86}], "other_changing_bonds": [{"atoms": "H4–H23", "length_ang": 0.916, "bond_order": 0.51}, {"atoms": "O6–H23", "length_ang": 1.386, "bond_order": 0.28}]}, {"point": "the products' complex", "molecules": "H₃PO₄ + GeSi₂H₈O + H₂ + 3 H₂O", "free_energy_at_25_C_kJ_per_mol": {"ωB97M-V": 35.4, "PBE0-D3(BJ)": 38.8, "r²SCAN-D4": 31.6, "LC-ωPBE-D3(BJ)": 37.1, "ωB97M-V in C-PCM": 39.8}, "energy_without_thermal_terms_by_ωB97M-V_kJ_per_mol": 1.5, "centre": "Ge2", "centre's_charge": 0.47, "centre's_neighbours": [{"atoms": "Ge2–H4", "group": "H₂, which leaves", "length_ang": 7.604, "bond_order": 0, "charge": 0.0}, {"atoms": "Ge2–Si1", "group": "SiH₃", "length_ang": 2.395, "bond_order": 0.98, "charge": 0.44}, {"atoms": "Ge2–Si3", "group": "SiH₃", "length_ang": 2.401, "bond_order": 0.97, "charge": 0.43}, {"atoms": "Ge2–O12", "group": "OH", "length_ang": 1.862, "bond_order": 0.68, "charge": -0.79, "hydrogen_bonds_accepted": 2}, {"atoms": "Ge2–H17", "group": "H", "length_ang": 1.544, "bond_order": 0.94, "charge": -0.07}]}], "barrier": {"at_25_C_kJ_per_mol": {"ωB97M-V": 149.7, "PBE0-D3(BJ)": 146.4, "r²SCAN-D4": 139.3, "LC-ωPBE-D3(BJ)": 151.8, "ωB97M-V in C-PCM": 152.5}, "range_over_the_methods_kJ_per_mol": 13.2, "that_range_as_percent_of_ωB97M-V's_barrier": 9, "by_ωB97M-V_it_runs": "from the separate reactants to saddle 1", "its_parts_by_ωB97M-V_kJ_per_mol": {"energy_in_a_vacuum": 62.3, "the_continuum": 34.2, "zero_point_energy": -0.4, "thermal_enthalpy": 0.6, "minus_T_times_entropy": 53.1}, "the_same_rise_by_the_structures'_B3LYP-D4_kJ_per_mol": 144.1}, "rates": [{"celsius": 25, "barrier_by_ωB97M-V_kJ_per_mol": 149.7, "log10_of_the_rate_per_second_with_1_mol_per_L_of_etchant": {"ωB97M-V": -13.4, "PBE0-D3(BJ)": -12.9, "r²SCAN-D4": -11.6, "LC-ωPBE-D3(BJ)": -13.8, "ωB97M-V in C-PCM": -13.9}, "log10_of_the_dilute_rate_constant_from_the_separate_reactants_by_ωB97M-V_L_per_mol_s": -13.4}, {"celsius": 80, "barrier_by_ωB97M-V_kJ_per_mol": 159.9, "log10_of_the_rate_per_second_with_1_mol_per_L_of_etchant": {"ωB97M-V": -10.8, "PBE0-D3(BJ)": -10.3, "r²SCAN-D4": -9.2, "LC-ωPBE-D3(BJ)": -11.1, "ωB97M-V in C-PCM": -11.2}}, {"celsius": 160, "barrier_by_ωB97M-V_kJ_per_mol": 174.6, "log10_of_the_rate_per_second_with_1_mol_per_L_of_etchant": {"ωB97M-V": -8.1, "PBE0-D3(BJ)": -7.7, "r²SCAN-D4": -6.9, "LC-ωPBE-D3(BJ)": -8.4, "ωB97M-V in C-PCM": -8.4}}], "net_reaction": {"about": "That bond's reaction with the neutral reagent, between separate molecules in the continuum with no explicit water, each at 1 mol/L but for water, which is pure. Against eight measured equilibria, ωB97M-V's net reactions are 28 kJ/mol (109%) too favourable for the four in which HF replaces a borate's OH, and 6 (47%) off on average for the rest.", "smiles": "O + [SiH3][GeH2][SiH3] >> [H][H] + [OH][GeH]([SiH3])[SiH3]", "free_energy_at_25_C_kJ_per_mol": {"ωB97M-V": 11.5, "PBE0-D3(BJ)": 16.5, "r²SCAN-D4": 6.6, "LC-ωPBE-D3(BJ)": 15.7, "CCSD(T)": 15.6, "ωB97M-V in C-PCM": 8.3}, "energy_without_thermal_terms_by_ωB97M-V_kJ_per_mol": 24.3}, "starts_in_the_search": 12139, "series": ["Ge–H, with H or SiH₃ on the centre, in which what changes is the number of SiH₃ groups on the centre", "MH–H with two M′H₃ groups, in which what changes is the elements M and M′", "GeH(SiH₃)₂–H with each etchant"], "structures_ang": {"the separate cluster": ["Si -1.481 -1.152 -0.720", "Ge -0.502 0.791 0.270", "Si 1.864 0.550 0.514", "H -1.223 -2.344 0.131", "H -2.951 -0.991 -0.875", "H -0.888 -1.396 -2.061", "H -0.806 2.025 -0.609", "H -1.141 1.042 1.655", "H 2.465 1.764 1.126", "H 2.170 -0.618 1.382", "H 2.494 0.328 -0.813"], "the reactants' complex": ["Si 3.559 -0.725 0.123", "Ge 2.423 0.351 -1.688", "Si 2.427 2.734 -1.457", "H 3.144 -0.013 -3.008", "O -3.415 0.076 1.032", "O -1.422 0.970 2.405", "P -0.047 1.117 1.654", "O 0.482 -0.330 1.325", "O -0.328 1.847 0.285", "O 0.933 1.860 2.473", "O -1.899 0.476 -1.303", "O -3.054 -2.696 1.089", "O -0.883 -1.846 -0.330", "H 2.977 -2.060 0.414", "H 4.988 -0.920 -0.247", "H 3.520 0.102 1.354", "H 0.982 -0.176 -1.814", "H 3.640 3.285 -2.121", "H 2.468 3.138 -0.031", "H 1.235 3.344 -2.101", "H -3.381 -0.906 1.082", "H -3.125 0.283 0.118", "H -2.213 0.601 1.867", "H -0.051 -0.907 0.691", "H -0.921 1.361 -0.372", "H -1.939 0.664 -2.253", "H -1.515 -0.428 -1.203", "H -2.871 -3.095 1.955", "H -3.716 -3.274 0.676", "H -0.370 -2.547 -0.760", "H -1.632 -2.285 0.143"], "saddle 1": ["Si 2.252 -0.202 -0.139", "Ge 0.952 0.797 -1.883", "Si -1.409 0.898 -2.234", "H 1.100 2.528 -1.263", "O 0.823 -1.270 -2.896", "O 0.345 2.939 0.868", "P -0.497 1.904 1.602", "O -1.683 2.670 2.370", "O 0.429 1.292 2.731", "O -1.144 0.851 0.764", "O -0.252 -3.022 -1.211", "O -1.255 -1.777 1.030", "O -0.164 -1.149 3.483", "H 2.804 0.844 0.752", "H 1.449 -1.167 0.640", "H 3.368 -0.919 -0.807", "H 1.801 1.259 -3.083", "H -2.079 -0.300 -1.687", "H -1.986 2.150 -1.697", "H -1.588 0.896 -3.712", "H 1.674 -1.617 -3.208", "H 0.435 -1.970 -2.291", "H 0.784 2.640 -0.411", "H -1.389 3.420 2.916", "H 0.185 0.361 3.047", "H -0.625 -2.571 -0.412", "H -1.002 -3.488 -1.611", "H -2.189 -2.017 1.128", "H -1.250 -0.789 0.890", "H 0.642 -1.657 3.669", "H -0.532 -1.535 2.651"], "the products' complex": ["Si 3.489 2.050 -0.691", "Ge 1.901 0.640 -1.798", "Si 0.143 1.724 -3.022", "H -4.386 -2.495 1.113", "O -0.850 -2.028 2.066", "O -2.160 0.238 2.228", "P -1.840 1.287 1.093", "O -0.279 1.479 1.058", "O -2.268 0.646 -0.285", "O -2.551 2.557 1.340", "O -1.177 -1.727 -0.616", "O 1.080 -0.200 -0.353", "O 1.762 -1.360 2.019", "H 4.391 1.224 0.150", "H 4.288 2.786 -1.703", "H 2.763 3.020 0.166", "H 2.564 -0.500 -2.603", "H 0.706 2.318 -4.261", "H -0.454 2.796 -2.189", "H -0.901 0.732 -3.381", "H -1.081 -2.728 2.695", "H 0.131 -1.874 2.149", "H -1.655 -0.637 2.197", "H 0.261 0.803 0.516", "H -1.909 -0.276 -0.474", "H -1.528 -2.427 -1.187", "H -1.152 -2.081 0.306", "H 0.379 -0.836 -0.627", "H -3.741 -2.094 1.060", "H 2.389 -2.091 1.909", "H 1.687 -0.943 1.127"]}, "run_times": ["search by a learned potential (OrbMol-v2) plus a model of solvation (31 atoms): 794 s on 32 vCPUs (AMD EPYC).", "convergence of saddles, with the descents to their ends, by B3LYP-D4 in C-PCM water, in PySCF (31 atoms): 1,119 s on 16 vCPUs (AMD EPYC).", "relaxation of the lowest candidates by B3LYP-D4 in C-PCM water, in PySCF, 2 runs (31 atoms): 647 to 939 s each on 16 vCPUs (AMD EPYC).", "vibrations by B3LYP-D4 in C-PCM water, in PySCF, 3 runs (31 atoms): 956 to 1,678 s each on 32 vCPUs (AMD EPYC, Intel Xeon).", "search by a learned potential (OrbMol-v2) plus a model of solvation, 3 runs (11 to 20 atoms): 15 to 636 s each on 16 vCPUs (AMD EPYC, Intel Xeon).", "relaxation of the lowest candidates by B3LYP-D4 in C-PCM water, in PySCF, 4 runs (2 to 12 atoms): 12 to 48 s each on 4 vCPUs (AMD EPYC).", "vibrations by B3LYP-D4 in C-PCM water, in PySCF, 4 runs (2 to 12 atoms): 4 to 249 s each on 4 vCPUs (AMD EPYC).", "relaxation of the lowest candidates by B3LYP-D4 in C-PCM water, in PySCF (20 atoms): 182 s on 8 vCPUs (AMD EPYC).", "vibrations by B3LYP-D4 in C-PCM water, in PySCF (20 atoms): 343 s on 16 vCPUs (AMD EPYC).", "search by a learned potential (OrbMol-v2) plus a model of solvation, 2 runs (2 to 3 atoms): 10 to 13 s each on 4 vCPUs (AMD EPYC).", "def2-TZVPD single points in PySCF, in four functionals in SMD water, and in ωB97M-V also in C-PCM and a vacuum, 3 runs (31 atoms): 719 to 1,002 s each on 8 vCPUs (AMD EPYC, Intel Xeon).", "def2-TZVPD single points in PySCF, in four functionals in SMD water, and in ωB97M-V also in C-PCM and a vacuum, 5 runs (2 to 20 atoms): 5 to 464 s each on 4 vCPUs (AMD EPYC, Intel Xeon)."]}